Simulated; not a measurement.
{"step": "SiH* → H* + Si*", "face": "CoSi₂(110)", "about": "Part of a network of reactions for the thermal atomic layer deposition of CoSi2 on itself. The slab was cut from the crystal at rev-vdW-DF2's lattice (a = 5.349 Å), and is 7.6 Å thick, with its lowest 60% of atoms held and Co and Si outermost. In rev-vdW-DF2 its surface energy is 16% above that of the lowest face that was tried, (111), at chemical potentials midway between those of the film's equilibria with its two neighbouring solids. In rev-vdW-DF2's tests of this slab with Cl, CO and an adatom, a finer k-mesh than the energies' moved an energy of adsorption by up to 0.03 eV (1.8%), a wider cell (where the site was the same) by 0.02 eV (1.3%), and more held layers by 0.03 eV (1.8%), where the percentages are of those energies' mean size.", "method": "Plane-wave PAW DFT in our DFT code. rev-vdW-DF2 made the structures and vibrations, from starts that learned potentials proposed, and r²SCAN+rVV10, optB88-vdW and RPBE are single points on those structures. optB88-vdW is close kin to rev-vdW-DF2, so their agreement shows little, and RPBE has no dispersion, so it binds large fragments too weakly. A star marks what is adsorbed. Each fragment is alone in its cell on a clean face, where a film that grows is crowded and rough. Energies are electronic, with no zero-point energy unless they say so. The slab is Co30Si60, with its lowest 54 atoms held, in a cell of 1.21 nm² by 25 Å, with a dipole correction. Its k-mesh is 2×2 shifted for structures and 3×3 shifted for energies, which are extrapolated from a Gaussian smearing of 0.2 eV. Each energy had a search for lower electronic states. rev-vdW-DF2's also tested for a magnet, and the other methods have spin only where it found one. Wavenumbers are with the slab held still, so by the reduced mass the stretch of a bond to one of its atoms is too low, by up to about half where that atom is much the lighter. Reactants and products are each at their lowest found, and apart, from runs that aren't among those timed here. Atoms count as bonded within 1.22 times the sum of their covalent radii plus 0.1 Å, and hollows of different stacking aren't told apart.", "search": "The learned potential PET-MAD began 18 scans and 40 guesses with the bonds half made, and refined the lowest, which it also tried at 24 other places. Another learned potential climbed from 32 copies of the lowest tops. DFT tried 2 of the lowest paths, and a lower one may exist. Moves between sites and conformers are taken to be faster than the step. One calculator jumped between all these structures, which is the likely cause of any warning on its trajectory's energy.", "known_errors": ["Against 15 barriers of small molecules on Ru, Rh, Ir and NiAl, derived from measurements (three are those of functionals that match molecular beams, one of them RPBE), the mean absolute error was 0.41 eV (46% of the mean size) in rev-vdW-DF2, 0.50 (55%) in r²SCAN+rVV10, 0.35 (39%) in optB88-vdW and 0.16 (18%) in RPBE. On average rev-vdW-DF2 put the 7 from the gas 0.56 eV (77%) too low, the 5 splittings on the surface 0.29 eV (31%) too low and the 3 recombinations 0.28 eV (22%) too high. In rev-vdW-DF2, 29 differences between them of over 0.2 eV (0.87 on average) were 58% off, and 86% had the right sign. So rev-vdW-DF2 missed our pass mark (0.2 eV and 25%, with differences under 50% off and 85% right in sign). RPBE met it. Trends between faces are barely tested. No measured case had a halogen, a precursor or a large ligand, or was on Mo or a silicide.", "A random 162 steps were searched again on PET-MAD alone, about three times as hard and from another seed. In rev-vdW-DF2 its top was over 0.1 eV lower (about 14% of a typical barrier) in 24, and that much higher in 11. Only 10 of the lower ones were converged saddles that lead to the products, and those were at most 0.5 eV lower.", "As a test of the program alone, VASP made r²SCAN+rVV10 single points on the same structures for 1099 steps of smaller fragments without spin. Its barriers differed from our DFT code's by a mean 0.004 eV (0.6% of their mean size), and by at most 0.03."], "outcome": "The top is a saddle that was converged on DFT's forces, with a negative curvature along its mode. DFT relaxations from its two sides gave the structures before and after it. Those could stop at 0.05 eV/Å, so either may be a shelf and no true minimum.", "top_above_the_reactants_eV": {"rev-vdW-DF2": 0.63, "r²SCAN+rVV10": 0.77, "optB88-vdW": 0.56, "RPBE": 0.68, "range": "0.21 eV, 32% of their mean size (0.21 eV without RPBE)"}, "reaction_energy_eV": {"rev-vdW-DF2": 0.36, "r²SCAN+rVV10": 0.41, "optB88-vdW": 0.27, "RPBE": 0.41, "range": "0.14 eV, 39% of their mean size (0.14 eV without RPBE)", "signs": "agree"}, "rates": {"about": "By transition-state theory, at kT/h over the highest in free energy of the top and the two sides, with no tunnelling, diffusion or count of equivalent paths. Where two fragments meet, a constant is per site, and is to be multiplied by both coverages. The adsorbate's atoms vibrate harmonically on a rigid slab, with imaginary modes and those under 50 cm⁻¹ raised to that, which understates the entropy of what is loosely bound.", "°C": [200, 300, 400], "forward": {"rev-vdW-DF2_zero_point_change_to_the_top_eV": -0.06, "rev-vdW-DF2_prefactor_over_the_top_at_300_°C_per_s": "1.2e+13", "log10_rate_constant_per_s": {"rev-vdW-DF2": [7.0, 8.1, 8.9], "r²SCAN+rVV10": [5.5, 6.9, 7.9], "optB88-vdW": [7.8, 8.8, 9.5], "RPBE": [6.4, 7.6, 8.5], "range": [2.3, 1.9, 1.6], "range_without_RPBE": [2.3, 1.9, 1.6]}}, "backward": {"rev-vdW-DF2_zero_point_change_to_the_top_eV": -0.05, "rev-vdW-DF2_prefactor_over_the_top_at_300_°C_per_s": "1.4e+13", "log10_rate_constant_per_s": {"rev-vdW-DF2": [10.8, 11.2, 11.6], "r²SCAN+rVV10": [9.8, 10.5, 10.9], "optB88-vdW": [10.6, 11.1, 11.4], "RPBE": [10.7, 11.2, 11.6], "range": [1.0, 0.7, 0.7], "range_without_RPBE": [1.0, 0.7, 0.7]}}}, "in_rev-vdW-DF2": {"apart": {"SiH*": "Si to 2 Co and 4 Si", "H*": "H to 1 Co and 1 Si", "Si*": "Si to 2 Co and 2 Si"}, "along_the_path": {"before": {"eV_against_the_top_on_the_structures_mesh": -0.08, "parting_Si1–H2_Å": 1.74, "bonded": "Si to 2 Co and 2 Si; H to 1 Co"}, "top": {"eV_against_the_top_on_the_structures_mesh": 0.0, "parting_Si1–H2_Å": 2.2, "bonded": "Si to 2 Co and 2 Si; H to 1 Co"}, "after": {"eV_against_the_top_on_the_structures_mesh": -0.21, "parting_Si1–H2_Å": 3.02, "bonded": "Si to 2 Co and 2 Si; H to 1 Co and 1 Si"}}, "at_the_top": {"bonds_to_the_slab_Å": {"Si1–Si(s)": [2.37, 2.38], "Si1–Co(s)": [2.47, 2.62], "H2–Co(s)": [1.52]}, "bader_charge_e": 0.19, "bader_charges_e": {"Si1": 0.37, "H2": -0.18}, "work_function_eV": {"clean": 5.09, "with_it": 5.09}, "d_band_centre_of_the_bonded_atoms_when_clean_eV": -1.17, "largest_move_of_a_slab_atom_Å": 0.19, "wavenumbers_cm-1": "444i 129 208 306 369 1783", "structure_Å": "Si1 0.00 0.00 1.82; H2 0.14 -2.17 1.48; Co(s) -0.65 1.83 0.05; Co(s) 0.55 -1.69 0.10; Si(s) 1.38 0.57 -0.01; Si(s) -1.47 -0.37 -0.02"}}, "run_times": ["a search for a fragment's poses with the learned potential PET-MAD (92 atoms): 148 s on 16 vCPUs (AMD EPYC).", "a search for a step's saddles with the learned potential PET-MAD (92 atoms): 766 s on 16 vCPUs (AMD EPYC).", "rev-vdW-DF2 search for a saddle and its ends in our DFT code, with the learned potential PET-MAD choosing the steps (92 atoms): 491 s on 16 vCPUs (Intel Xeon).", "rev-vdW-DF2 relaxation of a slab in our DFT code (90 atoms): 25 s on 16 vCPUs (AMD EPYC).", "rev-vdW-DF2 single point on a slab in our DFT code, with a search for lower electronic states, 3 runs (90 to 92 atoms): 59 to 585 s each on 16 vCPUs (AMD EPYC, Intel Xeon).", "r²SCAN+rVV10 single point on a slab in our DFT code, with a search for lower electronic states, 2 runs (90 to 92 atoms): 132 to 239 s each on 16 vCPUs (AMD EPYC, Intel Xeon).", "optB88-vdW single point on a slab in our DFT code, with a search for lower electronic states, 2 runs (90 to 92 atoms): 48 to 154 s each on 16 vCPUs (AMD EPYC, Intel Xeon).", "RPBE single point on a slab in our DFT code, with a search for lower electronic states, 2 runs (90 to 92 atoms): 38 to 74 s each on 16 vCPUs (AMD EPYC, Intel Xeon).", "searches for saddles and their ends with a learned potential, and not DFT (92 atoms): 24 s on one shared H100.", "rev-vdW-DF2 force constants of an adsorbate by finite differences in our DFT code (92 atoms): 391 s on 16 vCPUs (Intel Xeon)."]}